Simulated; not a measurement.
{"formula": "NaBi2Sb3O11", "space_group": "Pn-3", "property": "band gap under pressure", "method": {"name": "r²SCAN, from cells of slightly less and more volume with the shape and atoms relaxed, at 0 K", "program": "dft", "known_error": "In our tests of r²SCAN on nine mostly stiff crystals without moments, the gap's dE/d ln V was on average 1.0 eV from the measured one and its dE/dP 7 meV per GPa, though a soft crystal's error per GPa can be many times that."}, "notes": ["The slopes leave out spin–orbit coupling, which can change them."], "structure": {"origin_choice": 2, "cell": {"a": 9.526}, "sites": [["Na", "4b", 0, 0, 0], ["Bi", "8e", 0.3764, 0.3764, 0.3764], ["Sb", "12g", 0.0892, 0.75, 0.25], ["O", "8e", 0.1478, 0.1478, 0.1478], ["O", "12f", 0.6132, 0.25, 0.25], ["O", "24h", 0.04, 0.0898, 0.7505]], "relaxed_in": "r²SCAN", "starting_structure": "a measured one from the Crystallography Open Database"}, "values": {"gap_slope_with_pressure_meV_per_GPa": 45.4, "gap_slope_with_log_volume_eV": -5.65, "least_direct_gap_slope_with_log_volume_eV": -5.41, "hydrostatic_bulk_modulus_GPa": 125}, "ground_state": {"method": "r²SCAN", "program": "dft", "energy_above_hull_meV_per_atom": 0, "band_gap_eV": 3.33, "band_gap_with_spin_orbit_eV": 3.31, "magnetic_order": "none"}, "notes_on_the_results": {"notes": ["With 2% less and more volume (steps of 0.02 in ln V), and the shape and atoms relaxed, the pressure changes by +2.61 and −2.38 GPa, which is a bulk modulus of 125 GPa.", "The r²SCAN gap changes by +108 meV when squeezed and by −118 meV when stretched, so dE/d ln V is −5.65 eV and dE/dP is 45.4 meV per GPa.", "The least direct gap changes by +104 meV when squeezed and by −113 meV when stretched, so its dE/d ln V is −5.41 eV and its dE/dP is 43.4 meV per GPa.", "The remaining notes are on the crystal's structure and ground state.", "Without spin–orbit coupling, a wide gap in r²SCAN of an oxide of Bi is typically within about 10% of the measured edge of absorption."]}, "run_times": {"this_property": ["r²SCAN relaxation in a fixed cell, 3 runs (68 atoms, 54 k-points): from 22 s (3 steps) to 63 s (5 steps) on 16 vCPUs, summing to 2.0 min.", "r²SCAN single point with band energies, 3 runs (68 atoms, 3×3×3 k-mesh, bands at 24 k-points): 30 to 39 s each on 16 vCPUs (Intel Xeon), summing to 1.8 min.", "Together these used 60 vCPU-minutes."]}}